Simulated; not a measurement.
{"material": "monolayer GaSe on Nb(100)", "family": "contacts to monolayer semiconductors", "design": {"channel": "GaSe", "contact": "Nb", "face": "(100)"}, "system": "monolayer GaSe on Nb(100)", "channel": "GaSe", "contact": "Nb", "contact_structure": "bcc", "contact_face": "(100)", "method": "One unstrained sheet on a slab of the contact, relaxed in r²SCAN+rVV10 by our DFT code, with 0.1 eV of Gaussian smearing, from a structure that the learned potential PET-MAD had chosen and relaxed. The free sheet's HSE06 band edges, with spin–orbit shifts from r²SCAN in VASP, are placed by the electrostatic potential at the sheet's innermost atoms. The values are the cells' weighted mean.", "check_against_measurements": {"summary": "Against published spectra of 18 monolayers on clean conductors (such as those of Bruix et al.), hole barriers were 0.20 eV off (root mean square, and 0.64 at worst), and the change from one channel to another 0.13 eV off, while three monolayer transistors' electron barriers (Xing et al. and Liu et al.) were 0.16 to 0.63 eV under the calculated ones. The change from one contact to another is much less sure: in those spectra it was 0.23 eV off, no better than predicting no change (0.20), and in devices, mostly of thicker flakes that were calculated as one sheet, it was 0.34 eV off against 0.42, a gain that rests on one laboratory's series, with only 5 of 14 large calculated changes measured at half their size or more. One more measured contact gave no result, as its relaxation didn't settle. A later comparison, with one spectrum each of MoSSe, WSSe, PtTe₂, phosphorene, arsenene and PbI₂ (such as that of Sakano et al.), was worse: their hole barriers were 0.38 eV off (0.73 for phosphorene), and a change of channel 0.41 eV, against 0.73 for predicting none. Beyond those, only the dichalcogenides of Mo and W, PtSe₂, InSe and GaSe were compared. The other properties, the metallic compounds and most of the other contacts weren't.", "properties": {"electron barrier": {"bar": "missed, with an error of 0.23 eV in a change of contact in spectra, against 0.20 for predicting no change, though it met the bar in devices and, over all the spectra, for a change of channel", "least_change_taken_as_resolved": "0.45 eV"}, "hole barrier": {"bar": "missed, with an error of 0.23 eV in a change of contact in spectra, against 0.20 for predicting no change, though it met the bar in devices and, over all the spectra, for a change of channel", "least_change_taken_as_resolved": "0.45 eV"}}, "failed": {"a barrier's change between two contacts, against spectra": "an error in a change of 0.23 eV, against a bar of 0.40 and 0.20 for predicting no change, though it beat that against devices"}}, "limits": "This is an ideal, clean and static contact to an undoped sheet, unlike a metal that is evaporated straight onto one. The free sheet's edges are moved rigidly, which leaves out the contact's screening of the gap and the mixing of their states. Barriers read from transistors can be far lower. Only pure Fe, Co and Ni have spin, and no charge density wave is looked for, though a contact's free top layer can relax into one. The sheet can shift one thin slab's work function by up to about 0.3 eV.", "caution": "Some of these results are doubtful; see the notes after them.", "definitions": "The electron barrier is the sheet's conduction edge less the Fermi level, and the hole barrier the Fermi level less its valence edge. The spacing is between the two facing planes of atoms. The work of separation parts the two without letting either relax.", "free_sheet": {"structure": "GaSe type", "lattice_A": [3.75, 3.75], "ionisation_energy_eV": 6.312, "electron_affinity_eV": 3.324}, "values": {"electron_barrier_eV": 1.718, "hole_barrier_eV": 1.269, "work_function_of_slab_underside_eV": 3.676, "vacuum_level_change_on_adding_sheet_eV": 1.299, "rigid_work_of_separation_J_per_m2": 5.229, "spacing_between_outer_planes_A": 1.606}, "cells": [{"contact_thickness": "5 planes", "contact_strains": [-0.0041, -0.0143], "area_A2": 85.26, "weight": 0.5, "values": {"electron_barrier_eV": 1.683, "hole_barrier_eV": 1.305, "work_function_of_slab_underside_eV": 3.672, "vacuum_level_change_on_adding_sheet_eV": 1.266, "rigid_work_of_separation_J_per_m2": 5.14, "spacing_between_outer_planes_A": 1.61}, "largest_force_eV_per_A": 0.035, "structure_from_learned_potential": {"cell_A": [[-0.0, 6.496, 0.0], [-13.126, -3.248, 0.0], [0.0, 0.0, 27.984]], "symbols": ["Ga", "Ga", "Se", "Se", "Ga", "Ga", "Se", "Se", "Ga", "Ga", "Se", "Se", "Ga", "Ga", "Se", "Se", "Ga", "Ga", "Se", "Se", "Ga", "Ga", "Se", "Se", "Ga", "Ga", "Se", "Se", "Nb", "Nb", "Nb", "Nb", "Nb", "Nb", "Nb", "Nb", "Nb", "Nb", "Nb", "Nb", "Nb", "Nb", "Nb", "Nb", "Nb", "Nb", "Nb", "Nb", "Nb", "Nb", "Nb", "Nb", "Nb", "Nb", "Nb", "Nb", "Nb", "Nb", "Nb", "Nb", "Nb", "Nb", "Nb", "Nb", "Nb", "Nb", "Nb", "Nb"], "positions_A": [[-16.228, 1.464, 19.886], [-16.205, 2.976, 17.704], [-16.338, 3.724, 20.968], [-16.404, 4.97, 15.49], [-12.726, 1.516, 19.22], [-14.516, 1.093, 17.613], [-12.326, 3.742, 20.167], [-13.044, 4.791, 15.67], [-14.471, 4.821, 19.797], [-14.78, 5.126, 17.334], [-14.255, 6.957, 20.984], [-14.778, 8.12, 14.778], [-8.882, 1.584, 18.549], [-9.038, 1.778, 16.029], [-8.8, 3.728, 19.796], [-8.075, 4.92, 14.712], [-10.634, 4.852, 18.575], [-10.591, 4.687, 16.055], [-10.642, 6.949, 19.879], [-11.592, 8.067, 14.726], [-4.995, 1.561, 19.599], [-4.869, 2.296, 17.262], [-5.159, 3.738, 20.796], [-4.899, 4.912, 14.697], [-6.733, 4.859, 19.143], [-5.042, 4.763, 17.364], [-7.15, 7.051, 20.136], [-6.589, 8.119, 15.66], [-0.03, 0.033, 13.512], [-3.252, 0.059, 13.483], [-6.512, 0.103, 13.482], [-9.832, 0.004, 13.676], [-0.038, 3.144, 13.524], [-3.263, 3.27, 13.446], [-6.529, 3.193, 13.508], [-9.846, 3.254, 13.738], [-1.625, 4.873, 11.832], [-4.924, 4.889, 11.819], [-8.193, -1.619, 11.885], [-11.435, -1.632, 11.935], [-1.628, 1.62, 11.827], [-4.919, 1.635, 11.825], [-8.252, 1.634, 11.928], [-11.492, 1.614, 11.891], [-3.282, 3.248, 10.199], [-6.563, 3.248, 10.199], [-9.844, 3.248, 10.199], [0.0, 0.0, 10.199], [-3.282, 0.0, 10.199], [-6.563, 0.0, 10.199], [-9.844, 0.0, 10.199], [0.0, 3.248, 10.199], [-4.922, 1.624, 8.494], [-8.204, 1.624, 8.494], [-11.485, 1.624, 8.494], [-1.641, 4.872, 8.494], [-4.922, 4.872, 8.494], [-8.204, -1.624, 8.494], [-11.485, -1.624, 8.494], [-1.641, 1.624, 8.494], [-6.563, 0.0, 7.0], [-9.844, 0.0, 7.0], [0.0, 3.248, 7.0], [-3.282, 3.248, 7.0], [-6.563, 3.248, 7.0], [-9.844, 3.248, 7.0], [0.0, 0.0, 7.0], [-3.282, 0.0, 7.0]]}, "structure_after_dft": {"cell_A": [[-0.0, 6.496, 0.0], [-13.126, -3.248, 0.0], [0.0, 0.0, 27.984]], "symbols": ["Ga", "Ga", "Se", "Se", "Ga", "Ga", "Se", "Se", "Ga", "Ga", "Se", "Se", "Ga", "Ga", "Se", "Se", "Ga", "Ga", "Se", "Se", "Ga", "Ga", "Se", "Se", "Ga", "Ga", "Se", "Se", "Nb", "Nb", "Nb", "Nb", "Nb", "Nb", "Nb", "Nb", "Nb", "Nb", "Nb", "Nb", "Nb", "Nb", "Nb", "Nb", "Nb", "Nb", "Nb", "Nb", "Nb", "Nb", "Nb", "Nb", "Nb", "Nb", "Nb", "Nb", "Nb", "Nb", "Nb", "Nb", "Nb", "Nb", "Nb", "Nb", "Nb", "Nb", "Nb", "Nb"], "positions_A": [[-16.024, 1.476, 19.884], [-16.292, 2.965, 17.673], [-16.23, 3.769, 20.896], [-16.397, 4.947, 15.5], [-12.664, 1.513, 19.179], [-14.536, 0.978, 17.679], [-12.248, 3.748, 20.115], [-12.964, 4.747, 15.67], [-14.346, 4.922, 19.815], [-14.721, 4.951, 17.343], [-14.103, 6.997, 21.077], [-14.771, 8.066, 14.845], [-8.793, 1.659, 18.607], [-9.011, 2.077, 16.128], [-8.709, 3.783, 19.879], [-8.142, 4.972, 14.723], [-10.526, 4.852, 18.596], [-10.564, 4.363, 16.136], [-10.567, 6.967, 19.848], [-11.521, 7.962, 14.746], [-4.893, 1.591, 19.498], [-4.912, 2.333, 17.171], [-5.024, 3.8, 20.644], [-4.915, 4.925, 14.664], [-6.736, 4.95, 19.037], [-5.1, 4.759, 17.266], [-7.044, 7.114, 20.128], [-6.655, 8.107, 15.603], [-0.029, -0.048, 13.505], [-3.214, 0.056, 13.454], [-6.526, 0.105, 13.396], [-9.847, -0.033, 13.52], [-0.038, 3.093, 13.49], [-3.238, 3.247, 13.426], [-6.54, 3.223, 13.448], [-9.836, 3.213, 13.737], [-1.622, 4.855, 11.847], [-4.927, 4.893, 11.823], [-8.212, -1.616, 11.871], [-11.455, -1.663, 11.922], [-1.624, 1.604, 11.833], [-4.907, 1.642, 11.815], [-8.242, 1.645, 11.913], [-11.476, 1.59, 11.894], [-3.282, 3.248, 10.202], [-6.563, 3.248, 10.202], [-9.844, 3.248, 10.202], [0.0, 0.0, 10.202], [-3.282, 0.0, 10.202], [-6.563, 0.0, 10.202], [-9.844, 0.0, 10.202], [0.0, 3.248, 10.202], [-4.922, 1.624, 8.521], [-8.204, 1.624, 8.521], [-11.485, 1.624, 8.521], [-1.641, 4.872, 8.521], [-4.922, 4.872, 8.521], [-8.204, -1.624, 8.521], [-11.485, -1.624, 8.521], [-1.641, 1.624, 8.521], [-6.563, 0.0, 7.057], [-9.844, 0.0, 7.057], [0.0, 3.248, 7.057], [-3.282, 3.248, 7.057], [-6.563, 3.248, 7.057], [-9.844, 3.248, 7.057], [0.0, 0.0, 7.057], [-3.282, 0.0, 7.057]]}}, {"contact_thickness": "6 planes", "contact_strains": [-0.0041, -0.0143], "area_A2": 85.26, "weight": 0.5, "values": {"electron_barrier_eV": 1.754, "hole_barrier_eV": 1.234, "work_function_of_slab_underside_eV": 3.681, "vacuum_level_change_on_adding_sheet_eV": 1.332, "rigid_work_of_separation_J_per_m2": 5.318, "spacing_between_outer_planes_A": 1.602}, "largest_force_eV_per_A": 0.03, "structure_from_learned_potential": {"cell_A": [[-0.0, 6.496, 0.0], [-13.126, -3.248, 0.0], [0.0, 0.0, 29.829]], "symbols": ["Ga", "Ga", "Se", "Se", "Ga", "Ga", "Se", "Se", "Ga", "Ga", "Se", "Se", "Ga", "Ga", "Se", "Se", "Ga", "Ga", "Se", "Se", "Ga", "Ga", "Se", "Se", "Ga", "Ga", "Se", "Se", "Nb", "Nb", "Nb", "Nb", "Nb", "Nb", "Nb", "Nb", "Nb", "Nb", "Nb", "Nb", "Nb", "Nb", "Nb", "Nb", "Nb", "Nb", "Nb", "Nb", "Nb", "Nb", "Nb", "Nb", "Nb", "Nb", "Nb", "Nb", "Nb", "Nb", "Nb", "Nb", "Nb", "Nb", "Nb", "Nb", "Nb", "Nb", "Nb", "Nb", "Nb", "Nb", "Nb", "Nb", "Nb", "Nb", "Nb", "Nb"], "positions_A": [[-16.1, 1.489, 21.651], [-15.951, 2.497, 19.263], [-16.251, 3.758, 22.674], [-16.385, 4.994, 17.156], [-12.562, 1.425, 21.044], [-14.328, 0.624, 19.59], [-12.274, 3.738, 21.795], [-13.022, 4.785, 17.354], [-14.404, 4.887, 21.535], [-14.795, 4.675, 19.016], [-14.142, 6.953, 22.829], [-14.807, 8.145, 16.465], [-8.794, 1.579, 20.251], [-9.03, 1.748, 17.729], [-8.705, 3.735, 21.468], [-8.071, 4.899, 16.388], [-10.534, 4.879, 20.268], [-10.554, 4.724, 17.747], [-10.473, 6.918, 21.68], [-11.602, 8.059, 16.415], [-4.885, 1.571, 21.244], [-4.852, 2.276, 18.91], [-5.075, 3.752, 22.45], [-4.912, 4.915, 16.368], [-6.641, 4.888, 20.8], [-5.013, 4.732, 18.987], [-7.041, 7.067, 21.822], [-6.588, 8.109, 17.32], [-0.03, 0.034, 15.196], [-3.266, 0.078, 15.167], [-6.525, 0.099, 15.155], [-9.837, -0.005, 15.374], [-0.065, 3.151, 15.218], [-3.267, 3.284, 15.115], [-6.527, 3.182, 15.175], [-9.85, 3.248, 15.431], [-1.625, 4.88, 13.495], [-4.926, 4.893, 13.474], [-8.194, -1.623, 13.546], [-11.435, -1.629, 13.604], [-1.627, 1.625, 13.486], [-4.924, 1.636, 13.477], [-8.258, 1.633, 13.588], [-11.495, 1.61, 13.557], [-3.282, 3.248, 11.906], [-6.563, 3.248, 11.906], [-9.844, 3.248, 11.906], [0.0, 0.0, 11.906], [-3.282, 0.0, 11.906], [-6.563, 0.0, 11.906], [-9.844, 0.0, 11.906], [0.0, 3.248, 11.906], [-4.922, 1.624, 10.162], [-8.204, 1.624, 10.162], [-11.485, 1.624, 10.162], [-1.641, 4.872, 10.162], [-4.922, 4.872, 10.162], [-8.204, -1.624, 10.162], [-11.485, -1.624, 10.162], [-1.641, 1.624, 10.162], [-6.563, 0.0, 8.497], [-9.844, 0.0, 8.497], [0.0, 3.248, 8.497], [-3.282, 3.248, 8.497], [-6.563, 3.248, 8.497], [-9.844, 3.248, 8.497], [0.0, 0.0, 8.497], [-3.282, 0.0, 8.497], [-8.204, -1.624, 7.0], [-11.485, -1.624, 7.0], [-1.641, 1.624, 7.0], [-4.922, 1.624, 7.0], [-8.204, 1.624, 7.0], [-11.485, 1.624, 7.0], [-1.641, 4.872, 7.0], [-4.922, 4.872, 7.0]]}, "structure_after_dft": {"cell_A": [[-0.0, 6.496, 0.0], [-13.126, -3.248, 0.0], [0.0, 0.0, 29.829]], "symbols": ["Ga", "Ga", "Se", "Se", "Ga", "Ga", "Se", "Se", "Ga", "Ga", "Se", "Se", "Ga", "Ga", "Se", "Se", "Ga", "Ga", "Se", "Se", "Ga", "Ga", "Se", "Se", "Ga", "Ga", "Se", "Se", "Nb", "Nb", "Nb", "Nb", "Nb", "Nb", "Nb", "Nb", "Nb", "Nb", "Nb", "Nb", "Nb", "Nb", "Nb", "Nb", "Nb", "Nb", "Nb", "Nb", "Nb", "Nb", "Nb", "Nb", "Nb", "Nb", "Nb", "Nb", "Nb", "Nb", "Nb", "Nb", "Nb", "Nb", "Nb", "Nb", "Nb", "Nb", "Nb", "Nb", "Nb", "Nb", "Nb", "Nb", "Nb", "Nb", "Nb", "Nb"], "positions_A": [[-15.981, 1.52, 21.63], [-15.883, 2.287, 19.224], [-16.161, 3.802, 22.622], [-16.372, 4.955, 17.191], [-12.518, 1.372, 20.982], [-14.196, 0.501, 19.441], [-12.21, 3.695, 21.731], [-12.918, 4.799, 17.337], [-14.313, 4.914, 21.465], [-14.723, 4.456, 18.975], [-14.058, 6.956, 22.808], [-14.791, 8.107, 16.438], [-8.711, 1.594, 20.3], [-9.005, 2.009, 17.807], [-8.594, 3.745, 21.514], [-8.167, 4.997, 16.406], [-10.435, 4.829, 20.295], [-10.514, 4.314, 17.84], [-10.416, 6.891, 21.645], [-11.535, 7.987, 16.424], [-4.821, 1.579, 21.201], [-4.869, 2.286, 18.882], [-4.959, 3.781, 22.394], [-4.939, 4.944, 16.375], [-6.578, 4.937, 20.762], [-5.006, 4.731, 18.943], [-6.97, 7.084, 21.845], [-6.634, 8.132, 17.278], [-0.027, -0.01, 15.173], [-3.26, 0.077, 15.135], [-6.54, 0.116, 15.096], [-9.86, -0.006, 15.187], [-0.05, 3.141, 15.158], [-3.276, 3.26, 15.117], [-6.552, 3.247, 15.145], [-9.835, 3.219, 15.398], [-1.628, 4.866, 13.489], [-4.937, 4.903, 13.481], [-8.22, -1.61, 13.526], [-11.467, -1.652, 13.556], [-1.63, 1.616, 13.48], [-4.918, 1.653, 13.468], [-8.24, 1.649, 13.544], [-11.487, 1.606, 13.543], [-3.282, 3.248, 11.917], [-6.563, 3.248, 11.917], [-9.844, 3.248, 11.917], [0.0, 0.0, 11.917], [-3.282, 0.0, 11.917], [-6.563, 0.0, 11.917], [-9.844, 0.0, 11.917], [0.0, 3.248, 11.917], [-4.922, 1.624, 10.178], [-8.204, 1.624, 10.178], [-11.485, 1.624, 10.178], [-1.641, 4.872, 10.178], [-4.922, 4.872, 10.178], [-8.204, -1.624, 10.178], [-11.485, -1.624, 10.178], [-1.641, 1.624, 10.178], [-6.563, 0.0, 8.531], [-9.844, 0.0, 8.531], [0.0, 3.248, 8.531], [-3.282, 3.248, 8.531], [-6.563, 3.248, 8.531], [-9.844, 3.248, 8.531], [0.0, 0.0, 8.531], [-3.282, 0.0, 8.531], [-8.204, -1.624, 7.062], [-11.485, -1.624, 7.062], [-1.641, 1.624, 7.062], [-4.922, 1.624, 7.062], [-8.204, 1.624, 7.062], [-11.485, 1.624, 7.062], [-1.641, 4.872, 7.062], [-4.922, 4.872, 7.062]]}}], "notes_on_the_results": {"notes": ["in the first cell, the atoms of the sheet's lowest plane lie from 1.17 to 2.17 Å over the contact's top plane, and the barriers are means over places that differ by up to 0.31 eV", "in the second cell, the atoms of the sheet's lowest plane lie from 1.20 to 2.16 Å over the contact's top plane, and the barriers are means over places that differ by up to 0.46 eV", "a bond in the sheet has changed by over 10%, so the barriers only say where the free sheet's edges would lie"]}, "run_times": ["starting structure from the learned potential PET-MAD, 2 runs (68 to 76 atoms): 72 to 99 s each on 16 vCPUs (AMD EPYC).", "r²SCAN+rVV10 relaxation in our DFT code, 2 runs (68 to 76 atoms): 1,129 to 1,326 s each on 16 vCPUs (AMD EPYC, Intel Xeon).", "r²SCAN+rVV10 single point in our DFT code, 2 runs (68 to 76 atoms): 63 to 134 s each on 60 vCPUs (AMD EPYC).", "r²SCAN+rVV10 single points on the whole and its two parts in our DFT code, 2 runs (68 to 76 atoms): 163 to 688 s each on 16 vCPUs (AMD EPYC)."]}